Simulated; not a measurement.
{"formula": "YbS", "space_group": "Fm-3m", "property": "relaxed structure and ground state", "method": {"name": "vdW-DF-cx", "program": "VASP 6.6.1", "in_general": "The crystal is relaxed with density functional theory in VASP, a plane-wave PAW code, using vdW-DF-cx, a nonlocal van der Waals functional, with spin. DFT starts from a learned potential's guess (PET-MAD or PET-OMat) where that lies near the starting structure, and from the starting structure too where the guess goes far. A few collinear magnetic orders are tried wherever a moment survives, and the relaxation keeps the starting symmetry unless such an order lowers it. All this is at 0 K, for perfectly ordered crystals, without zero-point energy, spin–orbit coupling or a Hubbard U. VASP gives the energies, forces and stresses, and our own optimiser moves the atoms and the cell, with the stress corrected for the finite cutoff."}, "caution": "Some of these results are doubtful; see the notes after them.", "values": {"volume_Å3_per_atom": 20.67, "density_g_per_cm3": 8.24, "formation_energy_eV_per_atom": -2.271, "band_gap_eV": 0.0, "magnetic_order": "none"}, "structure": {"cell": {"a": 5.488}, "sites": [["Yb", "4a", 0, 0, 0], ["S", "4b", 0.5, 0.5, 0.5]], "relaxed_in": "vdW-DF-cx", "starting_structure": "a measured one from the Crystallography Open Database", "before_relaxation": {"space_group": "Fm-3m", "cell": {"a": 5.677}, "sites": [["Yb", "4a", 0, 0, 0], ["S", "4b", 0.5, 0.5, 0.5]]}}, "measured": ["Measured at an unlisted temperature: a = 5.677 Å (Valence Instab. Relat. Narrow-Band Phenom., Proc. Int. Conf., page 61, 1977; COD 1538573). The relaxed volume is 9.7% smaller."], "notes_on_the_results": {"notes": ["Relaxed YbS: space group Fm-3m, 2 atoms in the primitive cell, 20.67 Å³ per atom, 8.24 g/cm³", "Neighbours: Yb has 6 S at 2.74 Å [YbS₆ octahedron]. S has 6 Yb at 2.74 Å. The shortest Yb–Yb distance is 3.88 Å.", "Formation energy: −2.271 eV per atom, from fcc Yb (space group Fm-3m) and orthorhombic S₈ (space group Fddd).", "Magnetism: no moments. No lower state came from starting with parallel spins.", "Band gap (vdW-DF-cx): none, as the valence and conduction bands overlap, by at least 0.17 eV. The density of states at the Fermi level, averaged over about 0.1 eV, is 0.56 per eV per atom. But vdW-DF-cx puts ytterbium's filled 4f states too high, which often closes a gap. The electrons here nearly fill whole bands, so the real crystal may well be a semiconductor."], "on_the_method": {"caveats": ["The density of states at the Fermi level, averaged over about 0.1 eV, is 0.56 per eV per atom. But vdW-DF-cx puts ytterbium's filled 4f states too high, which often closes a gap."]}}, "run_times": {"this_calculation": ["VASP, vdW-DF-cx single point, 3 runs (2 atoms, light settings): from 14 s (1,024 k-points) to 30 s (1,024 k-points, spin-polarised) on 16 vCPUs (AMD EPYC), summing to 63 s.", "The learned potential PET-OMat, finite-difference Hessian to precondition DFT's relaxation, 2 runs (2 atoms): 8 s each on 4 vCPUs (AMD EPYC).", "VASP, vdW-DF-cx relaxation, 2 runs (2 atoms): 76 s (14×14×14 k-mesh, 3 steps) and 78 s (1,024 k-points, 5 steps) on 16 vCPUs (Intel Xeon).", "VASP, vdW-DF-cx single point with band energies (2 atoms, 1,024 k-points, bands at 108 k-points): 39 s on 16 vCPUs (AMD EPYC).", "Together these used 69 vCPU-minutes."]}}